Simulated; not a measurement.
{"formula": "Ag2MgGeS4", "space_group": "I-4", "property": "point defect", "of": {"defect": "Ge on Mg's site"}, "method": {"name": "r²SCAN supercell at one k-point, searched from several starting structures in PBEsol, corrected for its size, and set against HSE06's band edges", "program": "VASP 6.6.1, with our DFT code for the band edges and the permittivity, and pydefect 0.10.1 for the correction", "known_error": "This sort of defect wasn't checked systematically, but donors' levels deeper than 0.1 eV were 0.4 eV from measured ones on average, and anion vacancies' 0.6 eV; formation energies were 0.5 eV off for Schottky and Frenkel pairs, nearly all in halides, and a like calculation of neutral oxygen vacancies was 0.8 eV off."}, "notes": ["Charges from +2 to 0 were calculated, in a supercell of 48 atoms whose images lie 10.6 Å apart. There, at one mean-value k-point, away from Γ, VASP relaxed ten defect structures with PBEsol, and then, with r²SCAN, the best at each charge that the defect held. A relaxation stops, often at its first step in the second functional, once it is predicted to gain under 4 meV more in the first or 8 meV in the second, and that gain is counted. One that runs out of steps may have up to 50 meV left. The size correction (after Kumagai and Oba) uses a static permittivity of 7.9 to 8.3 by axis.", "The remaining notes are on the crystal's structure and ground state.", "r²SCAN puts Cu's and Ag's filled d levels too high, so such a compound's gap is typically 0.6 to 1.1 eV too narrow, and can close."], "caution": "Some of these results are doubtful; see the notes after them.", "structure": {"cell": {"a": 5.754, "c": 10.812}, "sites": [["Ag", "2a", 0, 0, 0], ["Ag", "2c", 0, 0.5, 0.25], ["Mg", "2b", 0, 0, 0.5], ["Ge", "2d", 0, 0.5, 0.75], ["S", "8g", 0.217, 0.2689, 0.6314]], "relaxed_in": "r²SCAN", "starting_structure": "a calculated one, made by putting other elements into a structure from the Materials Project or the Crystallography Open Database and relaxing it with the learned potential PET-OMat"}, "values": {"host_band_gap_eV": 2.43, "stable_charges": [2, 1, 0], "further_charges_may_be_stable": true, "transition_levels": [{"charges": "+2/+1", "above_valence_band_eV": 1.06, "below_conduction_band_eV": 1.36}, {"charges": "+1/0", "above_valence_band_eV": 1.1, "below_conduction_band_eV": 1.33}], "formation_energy_with_fermi_level_at_valence_band_top_eV": {"+2": -1.2, "+1": -0.13, "0": 0.97}, "formation_energy_with_fermi_level_in_mid_gap_eV": 0.97, "growth_for_these_energies": {"favours_the_defect": "most", "chemical_potentials_from_elements_at_0_K_eV": {"Ge": -0.22, "Mg": -2.93}, "in_equilibrium_with": ["elemental Ag", "solid Ag₁₀Ge₃S₁₁ (structure by analogy)", "solid Ag₈GeS₆ from the Materials Project", "solid Mg₂GeS₄ from the Materials Project"]}, "opposite_growth": {"chemical_potentials_from_elements_at_0_K_eV": {"Ge": -1.27, "Mg": -3.45}, "in_equilibrium_with": ["elemental S", "solid Ag₁₀Ge₃S₁₁ (structure by analogy)", "solid Ag₈GeS₆ from the Materials Project", "solid Mg₂GeS₄ from the Materials Project"], "adds_to_formation_energy_eV": 0.53}, "unpaired_electrons": {"+2": 0, "+1": 1, "0": 0}, "capture_of_a_carrier": {"charge_before": 1, "captures": "electron", "zero_phonon_line_eV": 1.33, "relaxation_energy_eV": 0.56, "mean_phonon_energy_meV": 29, "huang_rhys_factor": null, "classical_barrier_to_nonradiative_capture_eV": 0.26, "emission_peak_if_radiative_eV": 0.76, "emission_width_at_300_K_eV": 0.42}}, "ground_state": {"method": "r²SCAN", "program": "our DFT code", "energy_above_hull_meV_per_atom": 3, "magnetic_order": "none"}, "notes_on_the_results": {"notes": ["Aligned by the mean electrostatic potential, HSE06's valence-band top lies 0.50 eV below r²SCAN's, and its conduction-band bottom 0.19 eV above r²SCAN's, whose gap is 1.73 eV with the supercell's settings. Unless it is said below, a deep level stays put while those edges move, so its depth changes by that edge's shift.", "At a charge of +2, it has 4 S at 2.28 Å, where Mg had 4 S at 2.44 Å. At a charge of +1, with one unpaired electron and 79% of the atoms' spin on one Ge and four S, it has 4 S at 2.43 Å, where Mg had 4 S at 2.44 Å. At a charge of 0, it has 4 S at 2.53 to 2.65 Å, where Mg had 4 S at 2.44 Å, and lies 0.4 Å off the site.", "These energies put the crystal 3 meV per atom above its competing phases of other formulas, which is within the functional's error, so it is taken as level with them, which narrows the chemical potentials' range or fixes them.", "At a charge of +1 the defect can capture an electron from the conduction-band bottom, which frees 1.33 eV. The atoms then move, by 9.6 amu^½ Å in mass-weighted distance, and give 0.56 eV to phonons, so the emission peaks at 0.76 eV. Of that relaxation, 0.09 eV is the correction for the cell's size, mostly for the ions' polarisation beyond it. The motion and its forces are only those within the cell. By the forces that set off that motion, the phonons' mean energy is 29 meV, and so the Huang–Rhys factor is 20. That makes the band 0.30 eV wide at half its height in the cold, and 0.42 eV at 300 K. The two states' parabolas cross 0.26 eV up, which is the classical barrier to capture without light. Any error in HSE06's gap passes into these energies. Stiff modes rule the phonons' mean energy, and far softer ones the atoms' motion, so that Huang–Rhys factor can't be trusted. In our tests in GaN, this method's emission peaks were 0.15 to 0.9 eV too low.", "No run was made at a negative charge, since the search stops where PBEsol shows no level of the defect's own for more electrons, so such a state isn't ruled out.", "With the Fermi level less than 0.60 eV above the valence-band top its energy is below zero, so it would form until it had pushed the Fermi level back.", "The charge +1 is stable by only 0.02 eV, which is within this method's error, so it may not be stable at all. Only the nearest neighbours are listed, so longer bonds may be left out. HSE06 often makes so wide a gap too narrow, by a few tenths of an eV or, in the widest, by over 2 eV, so levels may lie further from one edge or both than is given, and one just inside the true gap may be missed. The edges' error also passes into the formation energies of charged states, and of those with a shallow or localised carrier."]}, "run_times": {"this_property": ["Our DFT code, r²SCAN single point (8 atoms, 4×4×4 k-mesh): 7 s on 4 vCPUs (AMD EPYC).", "Our DFT code, HSE06 single point with band energies (8 atoms, 4×4×4 k-mesh, bands at 1 k-point): 36 s on 16 vCPUs (AMD EPYC).", "Our DFT code, r²SCAN single point with band energies (8 atoms, 5×5×5 k-mesh, bands at 4 k-points): 7 s on 4 vCPUs (AMD EPYC).", "Our DFT code, r²SCAN DFPT Γ-point phonons, permittivity and Born charges with their ground state (8 atoms, 75 k-points, further k-points of its own for the field's response): 33 s on 16 vCPUs (AMD EPYC).", "pydefect, finite-size charge corrections, 9 runs: 1 to 2 s each on 4 vCPUs (Intel Xeon), summing to 17 s.", "Its runs, timed or not, include those on the perfect crystal, and any on an element, but not those behind its hull of competing phases."]}}